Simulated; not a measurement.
{"material": "amorphous SiO₂/largely crystalline HfO₂ with an oxide layer of 75% Gd and 25% Li", "family": "dipole layers between amorphous silica and largely crystalline hafnia", "design": {"dopant": "Gd", "codopant": "Li", "share": 25}, "added_cations_1e14_per_cm2": {"Gd": 5.44, "Li": 1.81}, "method": "Learned potentials made this structure. NEP89 quenched the two films, and PET-MAD relaxed them, and then, with every mass set to 25 u, melted the middle of the stack at 5000 K, held it at 3200 K for 4.5 ps, cooled it to 1400 K in 9 ps and then to 100 K, and relaxed it. r²SCAN in VASP at 420 eV (PAW, Γ point, dipole correction) then relaxed it for up to 12 steps, towards 0.12 eV/Å. Atoms tagged 0 stayed where the potentials put them, and those tagged 2 moved as one body. A threshold shift is the vacuum step of a blank, which is the same stack with a layer of HfO₂, less this stack's. The learned potential is poor for open 4f shells, so it melted Y in place of Gd, and only the DFT relaxation tells the two apart. There Gd is trivalent, with its 4f electrons held in the core, so their levels are left out of the gap. Our DFT code has no PAW file of Eu, Gd or Yb with 4f in the core, so VASP calculated these cells. The undoped ones are our DFT code's.", "check_against_measurements": "This method missed its check: for six elements, differences between mean shifts were 0.32 V off, where 0.25 was allowed and predicting no change gives 0.44. That supports a large change's direction, and not its size. The other quantities are unchecked. Measured with Gd alone, in other stacks: about −0.35 V from a cap of unknown dose, though +0.11 V without the gate's silicon overlayer (Caraveo-Frescas et al., Applied Physics Letters, 2012). No measured shift was compared for Li.", "limits": "There is no silicon channel, gate metal or fixed charge, and the layer was put at the interface by hand. The potentials have no explicit long-range electrostatics. PET-MAD's energies favour large dipoles more than r²SCAN's do, so it probably exaggerates differences between layers. The slab's free faces can set its gap. The melt's height is fixed by an assumed volume for each oxide, which the added thickness mostly repeats.", "note": "This is one small glass. Its step scatters from glass to glass by 0.6 to 1.2 V, depending on the layer, so only the mean of many is a prediction. A state's shares are of its weight inside VASP's PAW spheres, and another division would give other shares.", "zero_of_the_shifts": "The blank only adds HfO₂ to HfO₂, which should shift nothing, yet its vacuum step lies 0.26 ± 0.05 V from that of the stack with no layer, for an unknown cause. So the zero of these shifts is unsure by about that much, and those from the blank were mostly more negative than the measured ones.", "threshold_shift_of_all_cells_V": {"mean": -0.629, "standard_error": 0.085, "cells": 126, "mean_from_the_stack_with_no_layer": -0.366}, "r2SCAN": {"vacuum_step_hafnia_less_silica_eV": -1.368, "slab_gap_eV": 4.223, "highest_filled_state_shares": {"O": 0.94, "Si": 0.0, "Hf": 0.06, "Li": 0.0, "Gd": 0.0}, "lowest_empty_state_shares": {"O": 0.17, "Si": 0.0, "Hf": 0.83, "Li": 0.0, "Gd": 0.0}, "threshold_shift_V": -0.094, "largest_force_left_eV_per_angstrom": 0.049, "dopants": {"Gd": {"effective_coordination_number": 5.5, "oxygen_bond_angstrom": 2.286, "share_of_its_oxygens_on_Si": 0.58, "share_of_its_oxygens_on_Hf": 0.5}, "Li": {"effective_coordination_number": 2.73, "oxygen_bond_angstrom": 1.89, "share_of_its_oxygens_on_Si": 0.83, "share_of_its_oxygens_on_Hf": 0.17}}, "Si_O_Si_bridges": 39, "oxygens_on_one_Si": 18, "O_O_bonds": 0}, "structure_from_the_learned_potentials": {"cell_angstrom": [10.5, 10.5, 29.0], "elements": "O Si O O O O O O O O O O O Si Si Si O O Si Si O O O O Si Si O Si Si O Si O Si O O O O Si O Si Si O O O Si O O O O O Si O O O O O O O Si O Si O Si O O Si Si Si Si O O O Hf O O Hf Hf O O O O O O O O O O O O Hf O O O Hf O Hf O O O O O O Hf O Hf O O Hf Hf Hf O O Hf O O O Hf Hf O O O O Hf O Hf Hf O Hf O Hf O Hf O O Hf Hf O O O Hf O O O Hf O Li Li O Gd O Gd O Gd O O O O Gd O Gd O Gd", "tags": "011001110001000011001101111100011001001110000010100101100001111000110011111211222221112122211112112122211122112122221122112121221122211222111212111111111111111111", "positions_angstrom": [[9.02, 7.674, 6.176], [9.966, 7.708, 11.402], [3.576, 7.774, 10.46], [6.569, 7.898, 8.786], [5.704, 0.952, 7.828], [2.093, 8.486, 12.627], [0.763, 7.089, 10.57], [2.442, 1.697, 9.983], [7.184, 9.766, 6.238], [5.627, 4.313, 5.61], [6.888, 3.154, 7.495], [0.147, 2.289, 11.388], [9.786, 10.264, 6.136], [10.114, 6.482, 6.514], [3.222, 9.884, 6.456], [6.782, 3.162, 5.867], [9.783, 6.648, 12.579], [0.026, 5.983, 15.589], [4.653, 4.762, 6.876], [9.652, 3.538, 6.151], [5.654, 6.191, 10.536], [9.402, 2.366, 16.991], [3.261, 10.345, 8.008], [5.789, 2.746, 9.886], [4.838, 7.365, 11.371], [2.31, 6.836, 10.052], [1.825, 9.73, 10.161], [9.738, 5.552, 16.977], [9.175, 4.836, 8.773], [6.327, 1.685, 5.376], [5.993, 0.391, 6.304], [7.398, 10.006, 10.332], [1.428, 9.621, 11.757], [0.166, 2.249, 6.009], [3.303, 5.57, 6.452], [10.313, 3.986, 13.713], [5.41, 5.811, 7.842], [2.508, 6.942, 6.868], [5.555, 0.797, 11.617], [6.243, 2.272, 11.395], [7.831, 8.712, 9.475], [2.224, 7.022, 8.461], [3.272, 8.268, 6.376], [9.987, 6.098, 8.106], [8.67, 9.215, 6.667], [1.891, 0.118, 5.835], [8.651, 7.717, 10.446], [4.352, 3.371, 7.712], [7.838, 2.229, 11.572], [10.084, 5.055, 5.704], [0.534, 0.724, 6.539], [9.736, 4.365, 10.16], [1.067, 7.062, 6.157], [1.762, 0.587, 12.372], [4.439, 6.729, 12.805], [8.748, 9.251, 8.288], [8.274, 3.358, 5.295], [9.363, 3.619, 7.734], [5.638, 2.512, 8.301], [2.361, 3.177, 12.225], [6.528, 10.016, 11.704], [1.91, 5.619, 13.722], [8.244, 3.189, 16.225], [4.597, 10.316, 5.736], [0.81, 0.624, 8.168], [6.348, 6.304, 9.042], [1.721, 1.938, 11.459], [0.828, 4.819, 14.654], [2.168, 0.381, 9.058], [7.698, 5.417, 9.037], [5.717, 8.643, 11.712], [2.592, 5.394, 10.732], [7.876, 9.909, 14.95], [3.508, 8.714, 19.967], [5.656, 6.816, 18.63], [2.066, 0.719, 23.272], [1.921, 9.953, 19.486], [0.102, 4.647, 17.969], [3.816, 7.118, 23.704], [3.815, 9.925, 23.645], [7.314, 9.927, 23.652], [7.317, 1.868, 23.703], [3.816, 4.676, 23.65], [7.349, 4.944, 19.7], [4.843, 4.205, 17.779], [1.622, 3.864, 15.655], [9.056, 4.722, 21.696], [2.68, 9.388, 17.628], [9.065, 7.443, 21.889], [9.065, 0.721, 23.275], [5.564, 9.97, 21.691], [0.27, 6.215, 20.116], [8.119, 9.836, 17.564], [3.955, 2.392, 18.436], [0.292, 8.881, 20.062], [2.066, 5.97, 23.277], [2.31, 3.661, 18.041], [3.207, 6.585, 16.498], [9.055, 9.971, 21.691], [7.949, 7.994, 15.353], [7.314, 4.678, 23.658], [5.565, 4.722, 21.696], [5.567, 0.72, 23.276], [8.43, 4.79, 16.375], [5.339, 5.093, 19.546], [2.348, 1.343, 18.928], [3.816, 1.866, 23.702], [0.317, 3.306, 22.177], [6.981, 0.997, 17.863], [1.651, 4.97, 19.64], [2.064, 4.718, 21.694], [7.866, 1.038, 19.595], [3.818, 8.556, 22.174], [2.067, 2.191, 21.885], [5.566, 7.443, 21.891], [2.063, 9.966, 21.689], [3.865, 7.698, 18.226], [8.824, 6.289, 19.972], [0.314, 9.925, 23.642], [0.317, 7.118, 23.702], [3.678, 9.606, 14.8], [0.463, 3.249, 20.049], [0.316, 8.555, 22.173], [3.335, 6.014, 19.346], [7.316, 3.311, 22.18], [9.055, 9.955, 19.518], [7.317, 7.119, 23.705], [3.817, 3.307, 22.176], [9.114, 6.724, 17.916], [3.358, 4.603, 16.372], [0.318, 1.866, 23.702], [9.065, 5.972, 23.28], [5.568, 2.193, 21.891], [7.899, 8.167, 19.836], [4.176, 10.341, 16.449], [5.567, 5.971, 23.28], [9.066, 2.195, 21.888], [0.315, 4.676, 23.648], [5.23, 8.76, 17.114], [0.545, 2.461, 18.248], [4.03, 3.481, 20.12], [2.066, 7.44, 21.887], [0.077, 0.53, 18.756], [7.316, 8.56, 22.177], [10.311, 9.27, 11.757], [9.215, 2.514, 10.257], [9.088, 6.854, 14.299], [5.552, 3.152, 12.572], [3.036, 7.645, 14.26], [6.256, 0.429, 15.781], [3.893, 4.603, 12.54], [3.954, 1.959, 16.344], [7.206, 7.827, 17.423], [4.442, 4.329, 14.756], [7.402, 10.135, 13.047], [6.843, 2.785, 16.963], [9.481, 0.382, 14.684], [5.639, 2.508, 14.824], [5.139, 0.76, 18.439], [0.58, 4.859, 11.73], [7.864, 2.819, 14.687], [9.354, 1.949, 13.217]]}, "structure_after_r2SCAN": {"cell_angstrom": [10.5, 10.5, 29.0], "elements": "O Si O O O O O O O O O O O Si Si Si O O Si Si O O O O Si Si O Si Si O Si O Si O O O O Si O Si Si O O O Si O O O O O Si O O O O O O O Si O Si O Si O O Si Si Si Si O O O Hf O O Hf Hf O O O O O O O O O O O O Hf O O O Hf O Hf O O O O O O Hf O Hf O O Hf Hf Hf O O Hf O O O Hf Hf O O O O Hf O Hf Hf O Hf O Hf O Hf O O Hf Hf O O O Hf O O O Hf O Li Li O Gd O Gd O Gd O O O O Gd O Gd O Gd", "tags": "011001110001000011001101111100011001001110000010100101100001111000110011111211222221112122211112112122211122112122221122112121221122211222111212111111111111111111", "positions_angstrom": [[9.02, 7.674, 6.176], [9.991, 7.652, 11.389], [3.597, 7.786, 10.475], [6.569, 7.898, 8.786], [5.704, 0.952, 7.828], [2.126, 8.498, 12.657], [0.819, 7.079, 10.582], [2.56, 1.658, 9.978], [7.184, 9.766, 6.238], [5.627, 4.313, 5.61], [6.888, 3.154, 7.495], [0.308, 2.374, 11.285], [9.786, 10.264, 6.136], [10.114, 6.482, 6.514], [3.222, 9.884, 6.456], [6.782, 3.162, 5.867], [9.822, 6.569, 12.548], [0.292, 5.823, 15.566], [4.653, 4.762, 6.876], [9.652, 3.538, 6.151], [5.663, 6.201, 10.546], [9.631, 2.182, 16.963], [3.261, 10.345, 8.008], [5.835, 2.71, 9.886], [4.864, 7.388, 11.389], [2.355, 6.821, 10.044], [1.806, 9.735, 10.166], [10.022, 5.366, 16.946], [9.175, 4.836, 8.773], [6.327, 1.685, 5.376], [5.993, 0.391, 6.304], [7.433, 9.975, 10.353], [1.427, 9.593, 11.761], [0.166, 2.249, 6.009], [3.303, 5.57, 6.452], [10.498, 3.846, 13.704], [5.41, 5.811, 7.842], [2.508, 6.942, 6.868], [5.671, 0.812, 11.713], [6.404, 2.25, 11.359], [7.848, 8.691, 9.476], [2.224, 7.022, 8.461], [3.272, 8.268, 6.376], [9.987, 6.098, 8.106], [8.67, 9.215, 6.667], [1.891, 0.118, 5.835], [8.682, 7.682, 10.425], [4.352, 3.371, 7.712], [7.999, 2.119, 11.471], [10.084, 5.055, 5.704], [0.534, 0.724, 6.539], [9.729, 4.373, 10.16], [1.067, 7.062, 6.157], [1.691, 0.582, 12.373], [4.478, 6.747, 12.821], [8.748, 9.251, 8.288], [8.274, 3.358, 5.295], [9.363, 3.619, 7.734], [5.638, 2.512, 8.301], [2.564, 3.091, 12.236], [6.612, 9.999, 11.752], [2.078, 5.501, 13.66], [8.486, 3.025, 16.187], [4.597, 10.316, 5.736], [0.81, 0.624, 8.168], [6.348, 6.304, 9.042], [1.847, 1.923, 11.444], [1.061, 4.652, 14.612], [2.168, 0.381, 9.058], [7.698, 5.417, 9.037], [5.754, 8.654, 11.738], [2.665, 5.364, 10.678], [8.112, 9.723, 14.937], [3.77, 8.511, 19.89], [5.879, 6.635, 18.6], [2.348, 0.491, 23.175], [2.184, 9.746, 19.403], [0.38, 4.428, 17.912], [4.097, 6.89, 23.606], [4.097, 9.697, 23.547], [7.596, 9.699, 23.555], [7.599, 1.64, 23.605], [4.098, 4.448, 23.552], [7.616, 4.808, 19.601], [5.086, 4.016, 17.722], [1.884, 3.69, 15.582], [9.338, 4.494, 21.599], [2.943, 9.189, 17.552], [9.346, 7.216, 21.791], [9.347, 0.494, 23.177], [5.846, 9.742, 21.593], [0.566, 5.98, 20.064], [8.38, 9.644, 17.484], [4.218, 2.186, 18.368], [0.563, 8.667, 19.974], [2.348, 5.742, 23.179], [2.571, 3.438, 17.979], [3.406, 6.388, 16.481], [9.337, 9.743, 21.593], [8.166, 7.809, 15.278], [7.596, 4.45, 23.56], [5.847, 4.494, 21.598], [5.849, 0.492, 23.179], [8.695, 4.628, 16.341], [5.599, 4.901, 19.467], [2.624, 1.126, 18.863], [4.097, 1.638, 23.605], [0.598, 3.078, 22.079], [7.276, 0.832, 17.791], [1.938, 4.742, 19.569], [2.345, 4.49, 21.597], [8.164, 0.833, 19.52], [4.1, 8.328, 22.076], [2.348, 1.963, 21.787], [5.848, 7.215, 21.794], [2.345, 9.738, 21.592], [4.108, 7.496, 18.162], [9.131, 6.094, 19.907], [0.595, 9.698, 23.545], [0.598, 6.89, 23.605], [3.979, 9.508, 14.726], [0.744, 3.017, 19.974], [0.598, 8.327, 22.075], [3.597, 5.803, 19.285], [7.598, 3.083, 22.082], [9.336, 9.752, 19.424], [7.599, 6.892, 23.607], [4.098, 3.079, 22.079], [9.442, 6.555, 17.881], [3.596, 4.424, 16.341], [0.599, 1.639, 23.604], [9.346, 5.744, 23.182], [5.85, 1.966, 21.793], [8.184, 7.971, 19.766], [4.456, 10.161, 16.41], [5.849, 5.743, 23.183], [9.348, 1.967, 21.791], [0.596, 4.448, 23.55], [5.458, 8.538, 17.032], [0.816, 2.244, 18.181], [4.301, 3.275, 20.042], [2.348, 7.212, 21.789], [0.359, 0.31, 18.66], [7.597, 8.332, 22.079], [10.317, 9.217, 11.77], [9.342, 2.504, 10.174], [9.199, 6.586, 14.284], [5.818, 3.194, 12.532], [3.067, 7.6, 14.308], [6.519, 0.254, 15.779], [4.085, 4.57, 12.496], [4.198, 1.767, 16.304], [7.457, 7.596, 17.381], [4.664, 4.189, 14.725], [7.526, 10.094, 13.074], [7.082, 2.626, 16.918], [9.711, 0.178, 14.638], [5.853, 2.33, 14.724], [5.439, 0.593, 18.371], [0.669, 4.792, 11.696], [8.111, 2.652, 14.646], [9.557, 1.754, 13.134]]}, "run_times": ["melt and quench of 2 cells with the learned potential PET-MAD, 64 runs (162 atoms): 2,185 to 7,418 s each on 4 vCPUs (AMD EPYC, Intel Xeon).", "r²SCAN relaxation in VASP, 126 runs (162 atoms): 1,263 to 5,955 s each on 16 vCPUs (AMD EPYC, Intel Xeon).", "HSE06 single point in VASP, 4 runs (162 atoms): 1,555 to 2,656 s each on 16 vCPUs (AMD EPYC)."]}